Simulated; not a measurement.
{"formula": "CuGaTe2", "space_group": "R3m", "property": "Bader charges", "method": {"name": "r²SCAN+rVV10, with Bader's analysis of the density", "program": "our DFT code", "known_error": "In our tests on over 100 crystals, our DFT code's and VASP's mean charges of an element differed by 0.01 e in the median, and by about 0.3 e at most, in perchlorates, where our DFT code's match a calculation with all the electrons."}, "notes": ["Sites are numbered by element in the order of the structure's list, and are given only where an element's atoms differ by 0.05 e or more.", "A Bader charge is not an oxidation state: in a salt it's usually smaller, and in an alloy it also counts how the atoms share the space.", "Our own script averages the atoms' charges, and gives any maximum of the density on a bond between two like atoms of a non-metal or metalloid to those atoms.", "Electrons between the atoms, as in an electride, count as an atom's unless the density has a maximum there.", "The values leave out spin–orbit coupling.", "The remaining notes are on the crystal's structure and ground state.", "r²SCAN+rVV10 puts Cu's and Ag's filled d levels too high, so such a compound's gap is typically 0.6 to 1.1 eV too narrow, and can close."], "values": {"mean_charges_e": {"Cu": 0.19, "Ga": 0.64, "Te": -0.42}, "charges_of_unlike_sites_e": {"Te1": -0.39, "Te2": -0.44}, "mean_basin_volumes_Å3": {"Cu": 16.8, "Ga": 18.9, "Te": 36.3}}, "structure": {"cell": {"a": 4.258, "c": 20.685}, "sites": [["Cu", "3a", 0, 0, 0], ["Ga", "3a", 0, 0, 0.4849], ["Te", "3a", 0, 0, 0.3617], ["Te", "3a", 0, 0, 0.8743]], "relaxed_in": "r²SCAN+rVV10", "starting_structure": "a calculated one from the Materials Project"}, "ground_state": {"method": "r²SCAN+rVV10", "program": "our DFT code", "energy_above_hull_meV_per_atom": 61, "magnetic_order": "none"}, "notes_on_the_results": {"notes": ["The remaining notes are on the crystal's structure and ground state.", "The crystal lies 61 meV per atom above another structure of this formula, a measured one (COD 1542204) in space group I-42d."]}, "run_times": {"this_property": ["Our DFT code, r²SCAN+rVV10 single point with Bader charges (4 atoms, 2,048 k-points): 37 s on 4 vCPUs (AMD EPYC)."]}}